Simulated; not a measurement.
{"formula": "CsRbNpO4", "space_group": "I4mm", "property": "relaxed structure and formation energy", "method": {"name": "r²SCAN", "program": "dft", "known_error": "On compounds of Pa to Cm in our tests, with or without rVV10, it missed over 50 measured formation enthalpies by 0.07 to 0.08 eV per atom and 147 volumes by 2.2% on average."}, "notes": ["A learned potential took the relaxation's first steps, and DFT finished it. No distortion of lower symmetry was looked for, except any that an order of spins or orbitals brings, so the crystal may be unstable against one.", "The values with spin–orbit coupling rest on a further run, with no atom moved and the spins started along c. All the others leave it out. With Pa to Cm we haven't tested the coupling's effect on the formation energy against measurement, and it can differ much between functionals and between programs.", "The hull is built from a list of measured and predicted phases of these elements, in the same method. Most of those were relaxed by a learned potential and then loosely by DFT, which in a few left the potential's cell as it was.", "In our tests the cohesive energies of Th to Cm missed by up to 1 eV per atom.", "A label such as O1 counts that element's sites, in the structure's order.", "The formation energy is relative to bcc Cs, bcc Rb, α-Np and O₂ molecules.", "Our list of phases has no other structure of this formula, so none was compared.", "A partly filled 5f shell has several states in r²SCAN, and a calculation can end in one that is up to 0.1 eV per atom above the lowest, with another gap and another ranking of the magnetic orders.", "The moments on neptunium are the spins alone, without the orbital moment, which opposes the spin and is usually as large or larger. The real moments on neptunium, and their order, may be quite different, or they may vanish.", "Neptunium has no stable isotope, so this crystal is radioactive.", "Its gap is called direct or indirect in the zone of the magnetic cell, which is twice as large as the crystal's primitive cell and folds its bands. r²SCAN puts the filled 5f levels of neptunium too high and the empty ones too low, so the real gap may be much wider than r²SCAN's, as it was by 1.5 to 2 eV in our tests of three dioxides.", "With spin–orbit coupling a gap in r²SCAN is usually too narrow, so it needn't be nearer the real one than the gap without.", "r²SCAN can choose the wrong magnetic order, or give one to a crystal that really has none."], "values": {"formation_energy_eV_per_atom": -2.699, "energy_above_hull_meV_per_atom": 5, "cohesive_energy_eV_per_atom": 5.15, "band_gap_eV": 1.66, "gap_is_direct": true, "least_direct_gap_eV": 1.66, "density_g_per_cm3": 6.26, "volume_Å3_per_atom": 19.67, "magnetic_order": "antiferromagnetic", "kind_of_order_is_decided_in_this_method": true, "net_moment_μB_per_formula_unit": 0.0, "formation_energy_with_spin_orbit_eV_per_atom": -2.731, "band_gap_with_spin_orbit_eV": 1.13, "dimensions_of_bonding": 3, "is_polar": true, "nearest_neighbours_Å": {"Np–O": 1.9, "Rb–O": 3.02, "Cs–O": 3.04}, "neighbours": {"Cs": "9 O (1 at 3.04, 4 at 3.11 and 4 at 3.19 Å)", "Rb": "9 O (4 at 3.02, 4 at 3.09 and 1 at 3.26 Å)", "Np": "6 O (2 at 1.90 and 4 at 2.18 Å, the nearest two 180° apart) [NpO₆ octahedron, uneven bonds]", "O1": "1 Np at 1.90 Å, 4 Cs at 3.11 Å and 1 Rb at 3.26 Å", "O2": "1 Np at 1.90 Å, 1 Cs at 3.04 Å and 4 Rb at 3.09 Å", "O3": "2 Np at 2.18 Å (179° apart), 2 Rb at 3.02 Å and 2 Cs at 3.19 Å"}, "shortest_distances_of_other_pairs_Å": {"Rb–Np": 3.73, "Cs–Np": 3.85}, "lowest_mixture_of_other_formulas": [{"formula": "Cs2NpO4", "space_group": "I4/mmm", "share_of_atoms": 0.5, "formation_energy_eV_per_atom": -2.701, "structure_is_from": "the Materials Project"}, {"formula": "Rb2NpO4", "space_group": "I4/mmm", "share_of_atoms": 0.5, "formation_energy_eV_per_atom": -2.708, "structure_is_from": "the Materials Project"}], "energy_above_that_mixture_meV_per_atom": 5}, "structure": {"cell": {"a": 4.354, "c": 14.531}, "sites": [["Cs", "2a", 0, 0, 0], ["Rb", "2a", 0, 0, 0.3046], ["Np", "2a", 0, 0, 0.6596], ["O", "2a", 0, 0, 0.5287], ["O", "2a", 0, 0, 0.7905], ["O", "4b", 0, 0.5, 0.1606]], "relaxed_in": "r²SCAN", "before_relaxation": {"source": "a calculated one from the Alexandria database", "space_group": "I4mm", "cell": {"a": 4.381, "c": 14.837}, "sites": [["Cs", "2a", 0, 0, 0], ["Rb", "2a", 0, 0, 0.3032], ["Np", "2a", 0, 0, 0.6594], ["O", "2a", 0, 0, 0.5294], ["O", "2a", 0, 0, 0.7895], ["O", "4b", 0, 0.5, 0.1601]]}}, "notes_on_the_results": {"notes": ["Through its 6 O, Np shares corners with 4 Np (Np–O–Np 179°). That count leaves out Cs and Rb."]}, "run_times": {"relaxation_and_ground_state": ["The learned potential PET-OMat, first guess at the structure, which DFT may not use (7 atoms): 11 s on 4 vCPUs (AMD EPYC).", "r²SCAN single point, 9 runs: from 11 s (7 atoms, 64 k-points, light settings) to 53 s (7 atoms, 288 k-points, spin-polarised) on 4 vCPUs (Intel Xeon), summing to 4.5 min.", "r²SCAN single point, 4 runs (14 atoms, spin-polarised): from 14 s (32 k-points, light settings) to 78 s (144 k-points) on 16 vCPUs, summing to 2.0 min.", "r²SCAN relaxation (7 atoms, 64 k-points, spin-polarised, 6 steps): 79 s on 4 vCPUs (Intel Xeon).", "r²SCAN single point with band energies, 2 runs (14 atoms, 144 k-points, spin-polarised): 25 s (bands at 24 k-points) and 71 s (bands at 63 k-points) on 16 vCPUs.", "r²SCAN single point with band energies (14 atoms, 24 k-points, bands at 11 k-points, spin-polarised): 60 s on 4 vCPUs (Intel Xeon).", "r²SCAN+SOC single point with band energies, 2 runs (14 atoms, 24 k-points): 89 s (bands at 11 k-points) and 6.5 min (with a search for the band edges over many further k-points) on 16 vCPUs (Intel Xeon).", "Together these used 3.6 vCPU-hours."]}}